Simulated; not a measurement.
{"formula": "V2O3(SO4)2", "space_group": "P2_1/c", "property": "elastic stiffness", "method": {"name": "r²SCAN, from the stresses under strains of about 1% with the atoms relaxed, at 0 K", "program": "dft", "known_error": "In our tests of r²SCAN on semiconductors and insulators without moments, the bulk modulus was typically 6% from the measured one (167 crystals), and the shear modulus 4%, mostly too high (57)."}, "notes": ["The constants are the independent ones, in Voigt's notation, with x along a and y in the plane of a and b.", "The first three moduli are a polycrystal's, as Hill's means of Reuss's and Voigt's bounds, and they give the sound speeds and the Debye temperature. The hydrostatic bulk modulus is a single crystal's, in the limit of zero pressure. The minimum conductivity is Cahill's estimate of what vibrations alone would carry in the same solid fully disordered, at high temperature, and isn't the crystal's.", "An elastically stable crystal can still have unstable vibrations.", "The remaining notes are on the crystal's structure and ground state.", "In our tests on thirteen oxides of pentavalent V, the gap in r²SCAN was from 13% narrower than the measured one to 30% wider, and more often wider."], "structure": {"cell": {"a": 9.889, "b": 9.01, "c": 9.525, "beta": 105.18}, "sites": [["V", "4e", 0.1689, 0.1292, 0.3582], ["V", "4e", 0.3221, 0.6253, 0.1219], ["S", "4e", 0.0265, 0.7146, 0.927], ["S", "4e", 0.3971, 0.5755, 0.7889], ["O", "4e", 0.0034, 0.5716, 0.8562], ["O", "4e", 0.025, 0.1598, 0.174], ["O", "4e", 0.042, 0.2297, 0.4518], ["O", "4e", 0.1785, 0.7448, 0.9897], ["O", "4e", 0.2507, 0.5153, 0.7484], ["O", "4e", 0.254, 0.6089, 0.2506], ["O", "4e", 0.2586, 0.0374, 0.5207], ["O", "4e", 0.2673, 0.2373, 0.8543], ["O", "4e", 0.409, 0.6773, 0.6701], ["O", "4e", 0.4307, 0.6481, 0.9292], ["O", "4e", 0.4923, 0.0506, 0.2834]], "relaxed_in": "r²SCAN", "starting_structure": "a measured one from the Crystallography Open Database"}, "values": {"bulk_modulus_GPa": 44.9, "shear_modulus_GPa": 24.4, "young_modulus_GPa": 62.1, "poisson_ratio": 0.27, "elastically_stable": true, "elastic_constants_GPa": {"C11": 81.4, "C12": 35.0, "C13": 32.6, "C22": 60.9, "C23": 38.8, "C33": 65.1, "C44": 44.2, "C55": 28.7, "C66": 30.8, "C15": 12.1, "C25": 7.4, "C35": 10.1, "C46": 14.4}, "density_g_per_cm3": 2.77, "hydrostatic_bulk_modulus_GPa": 43.2, "bulk_modulus_bounds_GPa": [43.2, 46.7], "shear_modulus_bounds_GPa": [21.4, 27.5], "universal_anisotropy_index": 1.5, "bulk_over_shear_modulus": 1.84, "young_moduli_along_x_y_z_GPa": [57.1, 34.0, 38.0], "linear_compressibilities_along_x_y_z_per_TPa": [6.54, 8.29, 8.36], "longitudinal_sound_speed_km_per_s": 5.29, "transverse_sound_speed_km_per_s": 2.97, "mean_sound_speed_km_per_s": 3.3, "debye_temperature_K": 412, "minimum_lattice_thermal_conductivity_W_per_m_K": 1.1}, "ground_state": {"method": "r²SCAN", "program": "dft", "energy_above_hull_meV_per_atom": 0, "magnetic_order": "none"}, "run_times": {"this_property": ["r²SCAN relaxation in a fixed cell for the elastic constants, 2 runs (60 atoms, 24 k-points, 7 steps): 3.9 min each on 4 vCPUs (Intel Xeon).", "r²SCAN relaxation in a fixed cell for the elastic constants, 7 runs (60 atoms, 24 k-points): from 25 s (3 steps) to 87 s (7 steps) on 16 vCPUs (AMD EPYC), summing to 7.2 min.", "Together these used 2.4 vCPU-hours."]}}